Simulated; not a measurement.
{"formula": "Sc4RhAg", "space_group": "F-43m", "property": "optical response and colour of a metal", "method": {"name": "r²SCAN", "program": "dft", "known_error": "In our tests on 21 metals, its reflectance near 633 nm missed the measured one by 4 percentage points in the median, but by 19 to 28 in copper, TiN and AuAl₂, and in an earlier test by 38 in VN."}, "notes": ["The spectrum is that of independent particles, without local fields or spin–orbit coupling. The free electrons' damping isn't calculated, but taken as 0.1 eV. The transitions between bands are smeared by 0.1 eV, and their lifetimes, which would smooth peaks and dips, are left out.", "A reflectance is a flat surface's at normal incidence, and the colour is that of its mirror reflection in daylight. They and ε are means over polarisations. The film is free-standing and has that mean ε, and the sunlight is AM1.5G. The sphere is far smaller than the wavelength, and a value for a range is a mean over photon energy. The dip is the lowest clear local minimum from 390 to 750 nm, and its place is only rough.", "The lowest plasmon is taken as the first energy at which ε₁ rises through zero with an ε₂ under 2, or under 5 if that zero is sharp. The strongest peak of energy loss can lie far higher. Over 8 eV ε₁ often grazes zero, so the plasmon can be many eV wide, and another zero could have counted. Its energy hasn't been tested against measurement."], "values": {"unscreened_plasma_energy_of_free_electrons_eV": 1.13, "lowest_plasmon_eV": 11.48, "interband_onset_eV": null, "reflectance_percent": {"450 nm": 50, "550 nm": 60, "633 nm": 57, "650 nm": 56}, "permittivity_at_633_nm": {"ε1": 1.1, "ε2": 26}, "dip_in_reflectance": {"wavelength_nm": 430, "reflectance_percent": 46}, "interband_ε2": {"0.5 eV": 73, "0.75 eV": 35, "1 eV": 29, "1.25 eV": 29, "1.5 eV": 22, "2 eV": 26, "3 eV": 12, "5 eV": 6.1}, "colour_CIELAB": {"L*": 81, "a*": -4, "b*": 7, "C*": 8}, "sunlight_absorbed_by_an_opaque_piece_percent": 43, "daylight_through_a_10_nm_film_percent": 21, "absorption_of_a_small_sphere_in_water_um2_per_um3": {"400 to 700 nm": 17, "700 to 1350 nm": 5.0}, "mean_interband_ε2_from_800_to_2500_nm": 34}, "structure": {"cell": {"a": 12.554}, "sites": [["Sc", "16e", 0.1084, 0.1084, 0.1084], ["Sc", "24f", 0.3147, 0, 0], ["Sc", "24g", 0.5643, 0.25, 0.25], ["Rh", "16e", 0.8971, 0.8971, 0.8971], ["Ag", "16e", 0.3332, 0.3332, 0.3332]], "relaxed_in": "r²SCAN", "starting_structure": "a calculated one from the Alexandria database"}, "ground_state": {"method": "r²SCAN", "program": "dft", "energy_above_hull_meV_per_atom": 0, "magnetic_order": "none"}, "notes_on_the_results": {"notes": ["The mean ε₁ first rises through zero at 0.77 eV, but with an ε₂ of 34 that is too damped to count as a plasmon. The lowest zero that is sharp, or has little loss, is the plasmon at 11.48 eV.", "Up to 8 eV, the mean ε₂ of the transitions between bands has a local peak of 5.5 at 6.8 eV. It is already over 1 at 0.3 eV, the lowest energy that is looked at, so no onset is given. A clear window, in which it stays under 1 just above the plasmon, is looked for only where the plasmon lies under 5 eV.", "The absorption of a small sphere of it in water has no strong, clear peak between 0.5 and 5 eV, but rises to 79 μm² per μm³ by 5 eV. The sphere's plasmon needs ε₁ near −3.5 and a small ε₂."]}, "run_times": {"this_property": ["r²SCAN single point with independent-particle optics (24 atoms, 5×5×5 k-mesh, 402 bands, k·p interpolation between the k-points): 2.8 min on 4 vCPUs (Intel Xeon)."]}}